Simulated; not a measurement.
{"formula": "Pt5AlSi", "space_group": "P4/mmm", "property": "electric field gradients and quadrupole couplings", "method": {"name": "r²SCAN", "program": "dft", "known_error": "These runs use's own PAW data, which differ from the ground state's."}, "notes": ["The gradients are for atoms at rest. Vzz is the tensor's principal value of largest size. A coupling is the size of eQVzz/h, for the isotope's tabulated quadrupole moment Q (Stone, IAEA, INDC(NDS)-0833, 2021). A site's number counts its element's sites in the structure's order.", "Spin–orbit coupling is left out, which can move the gradients at and beside Pt. In our tests it moved some heavy elements' by next to nothing, and Bi's in Bi₂Se₃ by over half."], "caution": "Some of these results are doubtful; see the notes after them.", "values": {"sites": {"Pt1": {"Vzz_1e21_V_per_m2": -11.8, "asymmetry": 0.0, "Vzz_axis": "along c"}, "Pt2": {"Vzz_1e21_V_per_m2": -9.44, "asymmetry": 0.19, "Vzz_axis": "at right angles to c"}, "Al": {"Vzz_1e21_V_per_m2": -0.05, "asymmetry": 0.0, "isotope": "27Al", "quadrupole_coupling_size_MHz": 0.162, "highest_NQR_line_MHz": 0.049}, "Si": {"Vzz_1e21_V_per_m2": 0.64, "asymmetry": 0.0}}}, "structure": {"cell": {"a": 3.905, "c": 6.915}, "sites": [["Pt", "1a", 0, 0, 0], ["Pt", "4i", 0, 0.5, 0.2862], ["Al", "1c", 0.5, 0.5, 0], ["Si", "1b", 0, 0, 0.5]], "relaxed_in": "r²SCAN", "starting_structure": "a calculated one from the Alexandria database"}, "ground_state": {"method": "r²SCAN", "program": "dft", "energy_above_hull_meV_per_atom": 11, "magnetic_order": "none"}, "notes_on_the_results": {"notes": ["By Löwdin's projections in the DFT code, Pt1's d orbitals hold 9.07 electrons, and dxy + dx²−y² − (dxz + dyz)/2 − dz² is +0.02, with z along the axis of Vzz; Pt2's d orbitals hold 9.00 electrons, and dxy + dx²−y² − (dxz + dyz)/2 − dz² is +0.11, with z along the axis of Vzz. These counts move charge from anions to cations, so they compare only between sites with like neighbours, and to about 0.03 electron. A positive imbalance makes Vzz more positive, but uneven p orbitals, which aren't counted, often outweigh it.", "The gradient at Pt1 and Pt2 is what is left of large parts that cancel.", "At Al and Si, a coarser mesh of k-points may change the gradient by up to a quarter, or by 0.04 × 10²¹ V/m² where it is small.", "We haven't compared a gradient at Pt1 and Pt2 with measurement, so the known error doesn't cover it."]}, "run_times": {"this_property": ["r²SCAN single point with electric field gradients (7 atoms, 3,600 k-points): 94 s on 4 vCPUs (Intel Xeon).", "r²SCAN single point with electric field gradients on a coarser k-mesh as a check (7 atoms, 1,728 k-points): 13 s on 4 vCPUs (AMD EPYC).", "r²SCAN single point (7 atoms, 810 k-points): 15 s on 4 vCPUs (AMD EPYC).", "Together these used 8.1 vCPU-minutes."]}}